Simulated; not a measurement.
{"formula": "Na3POS3", "space_group": "Cmc2_1", "property": "Seebeck coefficient against doping and temperature", "of": {"carriers": "electrons"}, "method": {"name": "Boltzmann equation at a constant relaxation time, on r²SCAN's bands with spin–orbit coupling", "program": "The DFT code and BoltzTraP2 26.3.1", "known_error": "In our only tests with gaps over 1 eV in r²SCAN, on three oxides and TiCoSb, whose gaps reach 2.2 eV, it fell short of all 14 measured coefficients, typically by a third."}, "notes": ["BoltzTraP2 interpolated the bands from 98 k-points that symmetry leaves distinct, and misses further points near the edges by about 1 meV.", "Each mass is that of one parabolic band with as many electrons and the same conductivity or Seebeck coefficient.", "The values without an axis are for grains of all orientations side by side.", "While one sign of carrier conducts, the coefficient depends on how the relaxation time changes with energy, and not on its length. The second set of values has scattering in proportion to the density of states, which in doped crystals missed measurements by more, nearly always falling short, and sometimes had the wrong sign.", "Doping only moves the Fermi level in the static crystal's bands, which is crude at 10²¹ per cm³. Phonon drag and polarons are left out, and whether the crystal can be so doped or so heated isn't calculated.", "The remaining notes are on the crystal's structure and ground state.", "The gap in r²SCAN is typically 20 to 30% too narrow, by our tests."], "caution": "Some of these results are doubtful; see the notes after them.", "structure": {"cell": {"a": 9.51, "b": 11.568, "c": 5.89}, "sites": [["Na", "4a", 0, 0.1293, 0], ["Na", "8b", 0.202, 0.3825, 0.0459], ["P", "4a", 0, 0.2942, 0.4355], ["O", "4a", 0, 0.3033, 0.1765], ["S", "4a", 0, 0.1199, 0.5208], ["S", "8b", 0.1792, 0.3674, 0.5626]], "relaxed_in": "r²SCAN", "starting_structure": "a measured one from the Crystallography Open Database"}, "values": {"net_doping_per_cm3": [1e+18, 1e+19, 1e+20, 1e+21], "seebeck_coefficient_microvolt_per_K": {"300 K": [-453, -260, -102, -49], "600 K": [-561, -365, -187, -85], "900 K": [-637, -440, -254, -114]}, "seebeck_coefficient_with_scattering_by_density_of_states_microvolt_per_K": {"300 K": [-392, -203, -55, -1], "600 K": [-485, -289, -109, -9], "900 K": [-544, -347, -159, -28]}, "seebeck_coefficient_by_axis_microvolt_per_K": {"a": {"300 K": [-454, -261, -103, -52], "600 K": [-564, -368, -191, -88], "900 K": [-642, -444, -258, -115]}, "b": {"300 K": [-454, -261, -103, -50], "600 K": [-562, -366, -189, -88], "900 K": [-640, -443, -257, -119]}, "c": {"300 K": [-441, -248, -87, -1], "600 K": [-532, -335, -152, -19], "900 K": [-587, -390, -200, -45]}}, "conductivity_over_relaxation_time_1e18_per_ohm_m_s": {"300 K": [0.045, 0.44, 4.0, 27], "600 K": [0.039, 0.39, 3.6, 25], "900 K": [0.033, 0.33, 3.1, 23]}, "conductivity_over_relaxation_time_by_axis_1e18_per_ohm_m_s": {"a": {"300 K": [0.06, 0.59, 5.5, 39], "600 K": [0.053, 0.53, 5.0, 37], "900 K": [0.046, 0.46, 4.4, 34]}, "b": {"300 K": [0.061, 0.61, 5.6, 38], "600 K": [0.054, 0.54, 5.1, 36], "900 K": [0.046, 0.46, 4.4, 34]}, "c": {"300 K": [0.013, 0.12, 1.0, 3.3], "600 K": [0.0096, 0.095, 0.81, 2.9], "900 K": [0.0068, 0.067, 0.59, 2.6]}}, "fermi_level_above_the_conduction_band_bottom_eV": {"300 K": [-0.07, -0.01, 0.1, 0.31], "600 K": [-0.2, -0.08, 0.06, 0.29], "900 K": [-0.37, -0.19, 0.0, 0.27]}, "conductivity_mass_in_electron_masses": {"300 K": [0.63, 0.64, 0.7, 1.1], "600 K": [0.72, 0.73, 0.78, 1.1], "900 K": [0.85, 0.86, 0.9, 1.2]}, "seebeck_mass_in_electron_masses": {"300 K": [0.73, 0.73, 0.79, 1.6], "600 K": [0.84, 0.85, 0.92, 1.5], "900 K": [1.0, 1.0, 1.1, 1.4]}, "highest_power_factor_over_relaxation_time_1e10_W_per_m_K2_s": {"300 K": 6.4, "600 K": 19, "900 K": 31}, "doping_at_that_power_factor_per_cm3": {"300 K": 1e+21, "600 K": 9e+20, "900 K": 8e+20}, "seebeck_coefficient_at_that_power_factor_microvolt_per_K": {"300 K": -49, "600 K": -89, "900 K": -128}, "with_a_coefficient_of_at_least_100_microvolt_per_K": {"highest_power_factor_over_relaxation_time_1e10_W_per_m_K2_s": {"300 K": 4.2, "600 K": 18}, "doping_at_that_power_factor_per_cm3": {"300 K": 6e+19, "600 K": 6e+20}, "seebeck_coefficient_at_that_power_factor_microvolt_per_K": {"300 K": -129, "600 K": -101}}, "gap_of_these_bands_eV": 3.42}, "ground_state": {"method": "r²SCAN", "program": "dft", "energy_above_hull_meV_per_atom": 0, "magnetic_order": "none"}, "notes_on_the_results": {"notes": ["The bands have a gap of 3.42 eV, against a gap of 3.42 eV without spin–orbit coupling.", "Within 0.3 eV of their bottom, the conduction bands have minima at Γ (one valley), at Γ (one valley, 0.24 eV higher) and at the zone-boundary point k = (0, 0, 0.5) (one valley, in one spin–orbit branch, 0.27 eV higher). Here k is in the reciprocal axes of the conventional cell. Valleys with a barrier of under 15 meV between them count as one. Where the coupling parts the spins, a valley that is named for a point may lie beside it.", "The highest power factor is sought among the dopings of 10¹⁷ to 10²¹ per cm³ that give the coefficient the carriers' own sign, and leave the Fermi level within 0.5 eV of the gap. At 300 K it is still rising at one of those limits. At 300 and 600 K its coefficient is under 100 μV/K in size, so the carriers' own conduction of heat would leave a poor thermoelectric."]}, "run_times": {"this_property": ["r²SCAN+SOC single point with band energies, 3 runs (16 atoms, 32 k-points): from 24 s (bands at 27 k-points) to 61 s (bands at 69 k-points) on 16 vCPUs (Intel Xeon), summing to 1.9 min.", "BoltzTraP2, band interpolation and Boltzmann transport (16 atoms, 22 bands, 98 irreducible k-points): 7 s on 4 vCPUs (AMD EPYC).", "BoltzTraP2, band interpolation and search for valleys (16 atoms, 22 bands, 98 irreducible k-points): 3 s on 4 vCPUs (AMD EPYC).", "Together these used 31 vCPU-minutes."]}}